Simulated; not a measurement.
{"formula": "LaSi", "space_group": "Cmcm", "property": "electric field gradients and quadrupole couplings", "method": {"name": "r²SCAN", "program": "dft", "known_error": "In our tests on 74 crystals, none a known magnet or with a U, 83 quadrupole couplings lay typically 10% from the measured ones, but small ones can be far off, and in four salts with nearly degenerate d orbitals Fe's Mössbauer splittings were mostly 1.6 to 3 times too large."}, "notes": ["The gradients are for atoms at rest. Vzz is the tensor's principal value of largest size. A coupling is the size of eQVzz/h, for the isotope's tabulated quadrupole moment Q (Stone, IAEA, INDC(NDS)-0833, 2021). A site's number counts its element's sites in the structure's order.", "The gradients are those of the magnetic state, whose order, uneven filling of the orbitals or slight distortion can give a site a gradient or an asymmetry that the structure's symmetry forbids. Where it makes a site's atoms differ, the largest is given. An NQR line leaves out the hyperfine field of that order, which would split it."], "caution": "Some of these results are doubtful; see the notes after them.", "values": {"sites": {"La1": {"Vzz_1e21_V_per_m2": 12.3, "asymmetry": 0.26, "Vzz_axis": "along b", "isotope": "139La", "quadrupole_coupling_size_MHz": 61.5, "highest_NQR_line_MHz": 13.1}, "La2": {"Vzz_1e21_V_per_m2": 4.16, "asymmetry": 0.31, "Vzz_axis": "along a", "isotope": "139La", "quadrupole_coupling_size_MHz": 20.7, "highest_NQR_line_MHz": 4.4}, "Si": {"Vzz_1e21_V_per_m2": -3.36, "asymmetry": 0.77}}}, "structure": {"cell": {"a": 4.61, "b": 13.471, "c": 6.648}, "sites": [["La", "4c", 0, 0.0517, 0.25], ["La", "4c", 0, 0.7755, 0.25], ["Si", "8f", 0, 0.409, 0.0638]], "relaxed_in": "r²SCAN", "starting_structure": "a calculated one from the Materials Project"}, "ground_state": {"method": "r²SCAN", "program": "dft", "energy_above_hull_meV_per_atom": 0, "magnetic_order": "ferromagnetic", "kind_of_order_is_decided_in_this_method": false}, "notes_on_the_results": {"notes": ["At Si, a coarser mesh of k-points may change the gradient by up to a quarter, or by 0.04 × 10²¹ V/m² where it is small.", "The remaining notes are on the crystal's structure and ground state.", "DFT often gives a metal weak moments that the real one lacks, so this one's may not be real."]}, "run_times": {"this_property": ["r²SCAN single point with electric field gradients, 2 runs (8 atoms, spin-polarised): 36 s (1,980 k-points) and 58 s (900 k-points) on 16 vCPUs (AMD EPYC)."]}}